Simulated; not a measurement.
{"formula": "HfGaSi", "space_group": "Cmcm", "property": "orbital make-up of the electronic states", "method": {"name": "r²SCAN, with Löwdin's projections of the states", "program": "our DFT code", "known_error": "In our tests on 61 crystals, our DFT code and VASP agreed within 0.05 eV on a centre and 1 point on a share nine times in ten, but another choice of orbitals often changes a share by 10 to 60% of itself, and typically moves a centre by 0.1 eV, or by 0.3 for an early metal's d and 0.7 for a metal's p."}, "notes": ["Our DFT code projects the states on free atoms' orbitals, made orthogonal by Löwdin's method, and our own script averages over energy, so counts and shares are approximate.", "A shell's centre is the mean energy of the middle 80% of its filled states, over all its element's atoms, and its marks are the means around their 10% and 90% points. Its count includes its share of the bonds, so a formally empty shell has one too.", "Energies are from the Fermi level, and states are counted down to −17 eV. A shell may have gaps between its marks, so its centre is a mean and needn't be a level. Weight in a distant band can pull a mark far out, and the centre too.", "Densities of states are of both spins, and are converged to about 5%, except beside narrow peaks and in dips. Those at the Fermi level are averaged over about 0.1 eV, so beside a steep edge they take in its tail.", "The rest of the states lies in shells that aren't named, such as most elements' outer s, or in no orbital, as between the atoms. Most metals' empty p shells aren't projected on, so their neighbours' counts and shares take in part of that weight.", "These states are calculated without spin–orbit coupling, which would split Hf 5d."], "structure": {"cell": {"a": 3.771, "b": 14.505, "c": 3.699}, "sites": [["Hf", "4c", 0, 0.0952, 0.25], ["Ga", "4c", 0, 0.7516, 0.25], ["Si", "4c", 0, 0.4419, 0.25]], "relaxed_in": "r²SCAN", "starting_structure": "a calculated one from the Alexandria database"}, "values": {"filled_shells": {"Hf 5d": {"electrons_per_atom": 3.3, "centre_eV": -2.65, "lower_mark_eV": -7.3, "upper_mark_eV": -0.5}, "Ga 4s": {"electrons_per_atom": 1.0, "centre_eV": -6.3, "lower_mark_eV": -9.7, "upper_mark_eV": -2.6}, "Ga 4p": {"electrons_per_atom": 2.1, "centre_eV": -3.31, "lower_mark_eV": -8.5, "upper_mark_eV": -0.6}, "Si 3p": {"electrons_per_atom": 2.7, "centre_eV": -3.81, "lower_mark_eV": -8.2, "upper_mark_eV": -1.5}}, "states_at_the_fermi_level_per_eV_per_atom": 0.36, "mean_states_per_eV_per_atom_in_ranges_from_the_fermi_level": {"−1.5 to 0 eV": 0.5, "−0.3 to 0 eV": 0.4, "0 to 0.3 eV": 0.34, "0 to 1.5 eV": 0.27}, "shares_at_the_fermi_level_percent": {"Hf 5d": 62, "Ga 4p": 22, "Si 3p": 8, "Ga 4s": 2, "the rest": 6}, "states_at_the_fermi_level_per_eV_per_atom_of_its_element": {"Hf 5d": 0.67, "Ga 4s": 0.023, "Ga 4p": 0.24, "Si 3p": 0.084}}, "ground_state": {"method": "r²SCAN", "program": "our DFT code", "energy_above_hull_meV_per_atom": 42, "magnetic_order": "none"}, "notes_on_the_results": {"notes": ["Within 1.5 eV of the Fermi level the density of states, per eV and atom and averaged over about 0.1 eV, is highest (0.64) at −1.05 eV. Within 1.5 eV of the Fermi level it is lowest (0.21) at +1.00 eV."]}, "run_times": {"this_property": ["Our DFT code, r²SCAN single point with density of states (6 atoms, 10×10×10 k-mesh, 18×18×18 k-mesh for the density of states): 25 s on 16 vCPUs (AMD EPYC)."]}}